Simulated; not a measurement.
{"formula": "Ba4Ag3Ge20", "space_group": "Pm-3n", "property": "the elastic constants, and the bulk, shear and Young's moduli, in a hybrid", "method": {"name": "small strains in a hybrid, starting from the crystal as relaxed in r²SCAN0", "program": "dft", "run_in": "r²SCAN0", "as_run": ["The DFT code strained the relaxed crystal in r²SCAN0. Its stresses are corrected for a coarse k-mesh by runs of r²SCAN. r²SCAN has next to no gap there, so that correction is rough. With unscreened exchange a metal's shear constants may be further off. In our tests of HSE06 on six metals, a third fewer k-points along each axis of the coarse mesh moved the bulk modulus by up to 1% and the shear modulus by up to 17%."], "by_quantity": ["elastic constant C₁₁, elastic constant C₁₂, elastic constant C₁₃, elastic constant C₃₃, elastic constant C₄₄, elastic constant C₆₆, isotropic Poisson's ratio, isotropic shear modulus, isotropic Young's modulus: r²SCAN0; perhaps far from converged in the k-mesh"], "in_general": "The crystal is strained slightly along each independent direction, in the hybrid that relaxed it and its own magnetic order. Each cell's atoms are relaxed on a coarse k-mesh, and r²SCAN's change of stress on a fine one corrects for that, except in a magnetic or correlated insulator, or where a strain nearly closes r²SCAN's gap. The moduli are Hill's means at 0 K. The DFT code relaxes the crystal and each strained cell's atoms, and gives the stresses. Our own scripts combine them and fit the constants.", "caveats": ["A hybrid's shear constants of a metal may be far from converged on this k-mesh, and any instability may be the mesh's. In one test in PBE0, C₁₁ − C₁₂ ran from −29 to +86 GPa over five meshes.", "Those differ slightly, which adds to the error of any difference between the runs, and can by itself fail a check."]}, "caution": "Some of these results are doubtful; see the notes after them.", "structure": {"cell": {"a": 10.83}, "sites": [["Ba", "2a", 0, 0, 0], ["Ba", "6c", 0.25, 0, 0.5], ["Ag", "6d", 0.25, 0.5, 0], ["Ge", "16i", 0.1834, 0.1834, 0.1834], ["Ge", "24k", 0, 0.1151, 0.3057]], "relaxed_in": "r²SCAN0", "starting_structure": "a calculated one from the Materials Project"}, "values": {"bulk_modulus_in_GPa": 65, "shear_modulus_in_GPa": 25, "Young's_modulus_in_GPa": 66}, "notes_on_the_results": {"notes": ["The DFT code strained the relaxed crystal in r²SCAN0. Its stresses are corrected for a coarse k-mesh by runs of r²SCAN. r²SCAN has next to no gap there, so that correction is rough. With unscreened exchange a metal's shear constants may be further off. In our tests of HSE06 on six metals, a third fewer k-points along each axis of the coarse mesh moved the bulk modulus by up to 1% and the shear modulus by up to 17%.", "Elastic constants in GPa (atoms relaxed under strains of about 2%): C₁₁ = 90.7, C₁₂ = 52.2, C₄₄ = 29.3.", "A polycrystal, by Hill's mean: bulk modulus 65.0 GPa, shear modulus 24.7 GPa, Young's modulus 65.8 GPa, Poisson's ratio 0.33.", "A strain moves atoms by up to 0.12 Å, so a constant may depend on the strain's size.", "Held at r²SCAN0's lattice and not its own, and with its atoms relaxed, r²SCAN gives a bulk modulus of 64.5 GPa and a shear modulus of 27.6 GPa."]}, "run_times": {"this_calculation": ["r²SCAN relaxation in a fixed cell for the elastic constants, 3 runs (54 atoms, 6×6×6 k-mesh): from 4.3 min (4 steps) to 43 min (7 steps) on 16 vCPUs, summing to 78 min.", "r²SCAN0 relaxation in a fixed cell for the elastic constants (54 atoms, 4 k-points, 6 steps): 64 min on 32 vCPUs (AMD EPYC).", "r²SCAN0 relaxation in a fixed cell for the elastic constants (54 atoms, 4 k-points, 5 steps): 2.3 min on 32 vCPUs (Intel Xeon).", "r²SCAN single point for the elastic constants, 2 runs (54 atoms, 4 k-points): 21 to 22 s each on 4 vCPUs (AMD EPYC).", "r²SCAN single point for the elastic constants, 2 runs (54 atoms, 6×6×6 k-mesh): 6.8 to 7.9 min each on 16 vCPUs (Intel Xeon).", "Together these used 60 vCPU-hours."]}}